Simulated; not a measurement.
{"formula": "KGdPdO3", "space_group": "C2/m", "property": "phonon spectrum", "method": {"name": "harmonic phonons by finite displacements in r²SCAN", "program": "The DFT code for the forces and phonopy 4.13 for the interpolation, with our own scripts for the force constants and sums", "known_error": "In our tests of r²SCAN on magnetic insulators, mostly with a U, the highest optical frequency at Γ, without any longitudinal shift, was typically 1% from the measured one and at worst 35% (17 crystals), and the entropy, which lacks the spins' part, up to 22% too low (4)."}, "notes": ["The force constants are from frozen waves at 6 distinct wavevectors, on a superlattice that is at least 7 Å across.", "The LO–TO splitting is from Born charges and ε∞ found by perturbation theory with PBEsol, on the crystal as relaxed in PBEsol, so the longitudinal modes and the highest frequency are less sure than the rest.", "The optical frequencies at Γ are without the shift of the longitudinal modes.", "On a superlattice under 10 Å across the displacements may be off by 5% or more, since it has few of the long waves on which they rest.", "The sums over the modes are given whether or not the crystal survives to each temperature, and leave out anharmonicity, thermal expansion and the spins' part.", "An instability between the calculated wavevectors could be missed, as could a weak one to a uniform strain.", "The Debye temperature is that of a Debye spectrum with the same mean frequency, and can lie far from the usual one, which rests on the sound waves.", "The dispersion's lines are in the reciprocal axes of the conventional cell, and run from Γ up to the wave that doubles the primitive cell. A point with * is interpolated, which is least sure for the lowest branches, and can make a real mode imaginary. At ζ = 0 the longitudinal modes have their shift for that direction. On a superlattice under 10 Å across, a low mode with * can be off by half or more, as one was in our test of HfVGe. Here the interpolation may well make the lowest modes too soft.", "Wavevectors q are in the reciprocal axes of the conventional cell.", "The remaining notes are on the crystal's structure and ground state.", "r²SCAN can choose the wrong magnetic order, or give one to a crystal that really has none."], "caution": "Some of these results are doubtful; see the notes after them.", "structure": {"cell": {"a": 13.033, "b": 3.908, "c": 7.337, "beta": 104.48}, "sites": [["K", "4i", 0.1436, 0, 0.0635], ["Gd", "4i", 0.15, 0, 0.5768], ["Pd", "4i", 0.4929, 0, 0.7245], ["O", "4i", 0.0064, 0, 0.3115], ["O", "4i", 0.3293, 0, 0.6319], ["O", "4i", 0.3471, 0, 0.2268]], "relaxed_in": "r²SCAN", "starting_structure": "a measured one from the Crystallography Open Database"}, "values": {"has_imaginary_modes": false, "highest_frequency_cm-1": 745, "optical_frequencies_at_gamma_cm-1": [77, 93, 96, 105, 106, 111, 122, 129, 135, 140, 148, 175, 181, 183, 188, 213, 256, 258, 274, 299, 313, 315, 330, 346, 360, 365, 396, 487, 505, 549, 564, 677, 685], "highest_longitudinal_frequency_at_gamma_cm-1": 740, "frequencies_at_zone_boundary_cm-1": {"q = (0, 0, 1/2)": [34, 37, 62, 67, 86, 94, 103, 109, 114, 121, 123, 140, 146, 153, 177, 183, 185, 192, 231, 258, 274, 283, 303, 304, 317, 338, 344, 357, 394, 397, 501, 504, 552, 563, 677, 685], "q = (1/2, 1/2, 0)": [43, 71, 95, 108, 109, 121, 124, 130, 136, 141, 149, 152, 155, 171, 187, 189, 190, 201, 214, 219, 262, 277, 282, 285, 321, 324, 351, 357, 414, 419, 504, 517, 548, 551, 735, 745], "q = (1/2, 1/2, 1/2)": [55, 77, 94, 105, 113, 122, 130, 131, 133, 142, 148, 148, 154, 164, 186, 190, 194, 198, 218, 222, 261, 278, 286, 294, 319, 327, 345, 359, 410, 414, 508, 515, 548, 550, 736, 742], "q = (1, 0, 0)": [58, 62, 71, 72, 92, 93, 105, 108, 122, 129, 129, 140, 150, 151, 163, 167, 171, 179, 212, 226, 256, 291, 299, 320, 320, 345, 347, 352, 363, 399, 518, 536, 584, 608, 676, 685], "q = (1, 0, 1/2)": [67, 71, 71, 73, 86, 94, 113, 118, 118, 121, 140, 143, 146, 148, 159, 164, 178, 180, 228, 246, 269, 290, 299, 302, 320, 345, 350, 354, 363, 391, 532, 537, 574, 584, 677, 685]}, "dispersion_cm-1": {"(ζ, 0, 0)": {"ζ = 0": [0, 0, 0, 77, 93, 96, 105, 106, 111, 122, 129, 135, 140, 148, 176, 183, 188, 201, 213, 258, 259, 274, 299, 315, 321, 339, 346, 360, 376, 396, 505, 541, 564, 614, 677, 685], "ζ = 1/2*": [29, 41, 77, 78, 86, 92, 100, 108, 115, 121, 126, 135, 141, 152, 170, 177, 186, 192, 211, 239, 257, 286, 299, 317, 322, 337, 346, 363, 365, 401, 508, 540, 573, 612, 677, 685], "ζ = 1": [58, 62, 71, 72, 92, 93, 105, 108, 122, 129, 129, 140, 150, 151, 163, 167, 171, 179, 212, 226, 256, 291, 299, 320, 320, 345, 347, 352, 363, 399, 518, 536, 584, 608, 676, 685]}, "(0, ζ, 0)": {"ζ = 0": [0, 0, 0, 77, 94, 96, 105, 106, 111, 129, 135, 140, 148, 164, 175, 181, 183, 188, 213, 257, 258, 281, 299, 313, 330, 343, 346, 360, 365, 396, 487, 505, 549, 564, 677, 740], "ζ = 1/2*": [44, 71, 92, 104, 121, 122, 125, 132, 138, 142, 144, 149, 151, 170, 182, 185, 192, 205, 219, 226, 260, 267, 279, 299, 315, 328, 351, 356, 415, 418, 503, 516, 548, 552, 735, 744], "ζ = 1": [58, 62, 71, 72, 92, 93, 105, 108, 122, 129, 129, 140, 150, 151, 163, 167, 171, 179, 212, 226, 256, 291, 299, 320, 320, 345, 347, 352, 363, 399, 518, 536, 584, 608, 676, 685]}, "(0, 0, ζ)": {"ζ = 0": [0, 0, 0, 77, 93, 96, 105, 106, 111, 122, 130, 135, 148, 154, 181, 183, 188, 192, 213, 258, 274, 275, 299, 314, 315, 341, 346, 360, 388, 396, 498, 505, 550, 564, 677, 685], "ζ = 1/4*": [22, 25, 41, 72, 93, 94, 104, 105, 113, 121, 127, 139, 148, 152, 177, 185, 186, 194, 221, 258, 274, 279, 299, 311, 316, 339, 345, 358, 391, 397, 499, 505, 551, 563, 677, 685], "ζ = 1/2": [34, 37, 62, 67, 86, 94, 103, 109, 114, 121, 123, 140, 146, 153, 177, 183, 185, 192, 231, 258, 274, 283, 303, 304, 317, 338, 344, 357, 394, 397, 501, 504, 552, 563, 677, 685]}}, "density_of_states": {"bin_width_cm-1": 40, "percent_of_modes": [1, 6, 13, 18, 12, 7, 5, 6, 10, 4, 2, 0, 4, 5, 2, 0, 0, 2, 3]}, "mean_frequency_cm-1": 269, "mean_frequency_by_element_cm-1": {"K": 140, "Gd": 126, "Pd": 198, "O": 383}, "debye_temperature_of_the_mean_frequency_K": 516, "widest_gap_cm-1": 68, "branch_groups": [{"branches": 30, "range_cm-1": [0, 419], "kinetic_energy_percent": {"O": 41, "K": 20, "Gd": 20, "Pd": 19}}, {"branches": 4, "range_cm-1": [487, 614], "kinetic_energy_percent": {"O": 93}}, {"branches": 2, "range_cm-1": [676, 745], "kinetic_energy_percent": {"O": 93}}], "zero_point_energy_meV_per_atom": 50.0, "vibrational_free_energy_meV_per_atom": {"50 K": 50, "100 K": 47, "200 K": 33, "298 K": 11, "600 K": -98, "1000 K": -299}, "vibrational_entropy_J_per_K_mol_atoms": {"50 K": 2.2, "100 K": 7.8, "200 K": 18.1, "298 K": 26.0, "600 K": 41.8, "1000 K": 54.2}, "isochoric_heat_capacity_J_per_K_mol_atoms": {"50 K": 4.8, "100 K": 11.4, "200 K": 18.2, "298 K": 21.1, "600 K": 23.8, "1000 K": 24.5}, "isochoric_specific_heat_at_298_K_J_per_g_K": 0.361, "mean_on_site_force_constant_N_per_m": {"K": 48, "Gd": 189, "Pd": 348, "O": 164}, "rms_displacement_along_one_axis_at_298_K_Å": null, "rms_displacement_along_one_axis_at_0_K_Å": null, "rms_displacement_by_axis_at_298_K_Å": null}, "ground_state": {"method": "r²SCAN", "program": "dft", "energy_above_hull_meV_per_atom": 6, "magnetic_order": "antiferromagnetic"}, "notes_on_the_results": {"notes": ["The zone's boundary is listed only where a wave doubles the cell. The softest mode there has 59% of its kinetic energy on Gd, 27% on Pd and 12% on O, and moves the atoms mostly along b. Gd moves furthest.", "Every element moves unusually far, at least in one direction, so the interpolation may have made a sound branch too soft. So the displacements are unsettled and may be far off, and the sums at 50 to 200 K are less sure than the rest.", "The forces are those of its calculated antiferromagnetic order at 0 K.", "The remaining notes are on the crystal's structure and ground state.", "At its size, the gap in r²SCAN is typically 20 to 40% too narrow, by our tests, and can be under half the real one."]}, "run_times": {"this_property": ["r²SCAN single point, 97 runs (spin-polarised): from 17 s (12 atoms, 128 k-points) to 58 s (24 atoms, 64 k-points) on 16 vCPUs (AMD EPYC), summing to 65 min.", "PBEsol single point, 2 runs (12 atoms, spin-polarised): 15 s (60 k-points) and 46 s (225 k-points) on 4 vCPUs (AMD EPYC).", "PBEsol single point (12 atoms, 288 k-points, spin-polarised): 17 s on 16 vCPUs (AMD EPYC).", "PBEsol relaxation (12 atoms, 120 k-points, spin-polarised, 6 steps): 20 s on 16 vCPUs (AMD EPYC).", "PBEsol single point with band energies, 2 runs (12 atoms, 225 k-points, spin-polarised): 17 s (bands at 27 k-points) and 28 s (bands at 227 k-points) on 16 vCPUs (AMD EPYC).", "PBEsol DFPT permittivity and Born charges with their ground state (12 atoms, 128 k-points, further k-points of its own for the field's response, spin-polarised): 2.2 min on 16 vCPUs (AMD EPYC).", "phonopy, phonon spectrum and thermal properties from given force constants (12 atoms): 5 s on 4 vCPUs (AMD EPYC).", "phonopy, phonon density of states from given force constants (12 atoms): 3 s on 4 vCPUs (AMD EPYC).", "phonopy, phonon dispersion from given force constants (12 atoms): 2 s on 4 vCPUs (AMD EPYC).", "Together these used 18 vCPU-hours."]}}